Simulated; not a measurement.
{"formula": "C6H9N15O4", "space_group": "P-1", "property": "band gap", "method": {"name": "HSE06, without phonons or spin–orbit coupling, but for the values that name the coupling", "program": "dft", "known_error": ""}, "notes": ["Coordinates of k are in the reciprocal axes of the conventional cell."], "values": {"band_gap_eV": 2.3, "gap_type": "indirect, but nearly direct", "valence_top_at": "zone-boundary point k = (0.5, 0.5, 0)", "conduction_bottom_at": "zone-boundary point k = (0.5, 0, 0.5)", "least_direct_gap_eV": 2.33, "least_direct_gap_at": "zone-boundary point k = (0.5, 0, 0.5)", "band_gap_with_spin_orbit_eV": 2.3}, "structure": {"cell": {"a": 6.176, "b": 9.284, "c": 11.095, "alpha": 87.82, "beta": 81.42, "gamma": 82.85}, "sites": [["C", "2i", 0.0095, 0.2165, 0.0448], ["C", "2i", 0.1481, 0.262, 0.5931], ["C", "2i", 0.1718, 0.7716, 0.2589], ["C", "2i", 0.1764, 0.4089, 0.5711], ["C", "2i", 0.2595, 0.2008, 0.4839], ["C", "2i", 0.3262, 0.6653, 0.9096], ["H", "2i", 0.0923, 0.3722, 0.9081], ["H", "2i", 0.0987, 0.086, 0.707], ["H", "2i", 0.1864, 0.0281, 0.0965], ["H", "2i", 0.2242, 0.8279, 0.704], ["H", "2i", 0.3081, 0.5884, 0.3655], ["H", "2i", 0.3193, 0.14, 0.9813], ["H", "2i", 0.3714, 0.916, 0.7815], ["H", "2i", 0.3684, 0.4419, 0.1092], ["H", "2i", 0.4224, 0.3234, 0.2311], ["O", "2i", 0.0163, 0.505, 0.7528], ["O", "2i", 0.169, 0.6467, 0.6127], ["O", "2i", 0.2286, 0.9643, 0.5312], ["O", "2i", 0.3595, 0.0211, 0.3451], ["N", "2i", 0.0185, 0.6664, 0.0261], ["N", "2i", 0.0423, 0.1923, 0.6919], ["N", "2i", 0.1168, 0.5271, 0.65], ["N", "2i", 0.1842, 0.1191, 0.0413], ["N", "2i", 0.1844, 0.7848, 0.8791], ["N", "2i", 0.2197, 0.8831, 0.7824], ["N", "2i", 0.2277, 0.5902, -0.0006], ["N", "2i", 0.2697, 0.8437, 0.165], ["N", "2i", 0.2846, 0.0544, 0.451], ["N", "2i", 0.2886, 0.4292, 0.458], ["N", "2i", 0.3213, 0.6699, 0.2973], ["N", "2i", 0.3382, 0.3028, 0.405], ["N", "2i", 0.4636, 0.3562, 0.1424], ["N", "2i", 0.481, 0.7844, 0.1489], ["N", "2i", 0.4842, 0.3204, 0.7742]], "relaxed_in": "r²SCAN+rVV10", "starting_structure": "a measured one from the Crystallography Open Database"}, "ground_state": {"method": "r²SCAN+rVV10", "program": "dft", "energy_above_hull_meV_per_atom": 409, "band_gap_eV": 1.34, "magnetic_order": "none"}, "notes_on_the_results": {"notes": ["Spin–orbit coupling doesn't change the gap in r²SCAN on this structure, and so is taken not to change HSE06's."]}, "run_times": {"this_property": ["HSE06 single point with band energies (68 atoms, 20 k-points, bands at 7 k-points): 51 s on 32 vCPUs (Intel Xeon).", "r²SCAN single point, 2 runs (68 atoms): 8 s (16 k-points) and 27 s (72 k-points) on 16 vCPUs (Intel Xeon).", "r²SCAN single point with band energies, 2 runs (68 atoms, 16 k-points): 30 s (bands at 30 k-points) and 52 s (bands at 82 k-points) on 16 vCPUs (Intel Xeon).", "r²SCAN+SOC single point with band energies (68 atoms, 16 k-points, with a search for the band edges over many further k-points): 48 s on 16 vCPUs (Intel Xeon).", "Together these used 71 vCPU-minutes.", "Of these, the runs added for a study of the band edges with spin–orbit coupling (methods run: r²SCAN, r²SCAN+SOC) used 44 vCPU-minutes.", "A calculation may also rest on runs that weren't added for it."]}}